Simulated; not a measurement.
{"property": "core-level binding energies and their shifts (XPS)", "surface": "bare C54-TiSi₂(001)", "species": "CH2 (methylene), adsorbed whole. Its C is bonded to 2 Si and 1 Ti of the surface, in a hollow with no atom of the next layer beneath it.", "structure_from": "r²SCAN+rVV10 in our DFT code relaxed it, after a search with a learned potential. It's the lowest structure found in which the adsorbate stays whole, and its reactions, which may lead lower, weren't searched for. In that functional it lies at -4.54 eV from the clean slab and the free adsorbate.", "series": ["Core levels after adsorption of CHx on bare C54-TiSi₂(001), changing the number of H", "Core levels after adsorption of CH2 on bare silicides and aluminides, changing the compound"], "slab": "The slab was cut from the bulk crystal, with 4 atomic layers. The lowest 2 are held at the bulk's places. Here its cell has 32 Ti, 64 Si, C and 2 H in all, on 1.57 nm², which makes 0.64 of the added species per nm². This four-layer slab takes a slight (2×1) distortion, which is calculated and not a measured one. The clean face is metastable, as a rearranged form of a slab of 96 atoms lies about 1.1 eV lower in r²SCAN+rVV10.", "definition": "A binding energy is the energy that takes one electron out of that atom's core shell, with the other electrons relaxed and the nuclei held, as in the main line of an X-ray photoelectron spectrum (XPS). It counts from the Fermi level. For a shift from a gas, the clean face's work function is added. A shift is this line less the other, so that a positive one is a higher binding energy. Its initial-state part is the change in the depth of the shell's Kohn–Sham level without a hole, and its final-state part is the rest, which is negative where the hole is better screened. Satellites, multiplets and vibrations are left out.", "method": "Plane-wave PAW DFT in VASP 6.6.1, in r²SCAN, RPBE and PBEsol, all on that one structure, with a cutoff of 450 eV, real-space projectors, Gaussian smearing of 0.15 eV, a Γ-centred 3×3 mesh, and the Coulomb kernel cut off across the vacuum. The PAW files are Ti_sv, Si_GW, C and H. Each energy is the difference of two self-consistent total energies, with and without the hole (ΔSCF). The hole is spherical and has no spin, and the rest of the core is frozen. The runs have no spin. The electron goes to the Fermi level. Our own classical correction, for a charge and its mirror image with the calculated dipole, takes out the repulsion of the hole's periodic images. Charges are Bader's, from critic2, and count the hole's own. They're only a rough guide to a shift, since a hole makes its atom's basin swell, and the border between two atoms of one element moves easily. So a species' gain of Bader electrons overstates what the hole draws from the slab, most of all where its atom is bonded to the surface. A bond here is a distance within about 0.4 Å of the sum of two covalent radii.", "scale": "The calculation gives only differences, so each functional is made to match one measured line of each element, which no shift depends on: C 1s at 290.84 eV in CH4 gas (as given by Wang and Chong, 2025); Ti 2p3/2 at 453.8 eV from the Fermi level in titanium (as given by the X-Ray Data Booklet); Si 2p3/2 at 107.1 eV in SiH4 gas (our estimate from the 107.3 eV that Ozaki et al., 2016 give for Si 2p, which we take for the doublet's centre).", "known_errors": "Our lab check was on faces of metals, clean and with atoms or small molecules. r²SCAN missed 19 measured shifts of the substrate's own top atoms by 0.07 eV on average, or 20% of their mean size (RPBE by 0.06 eV and PBEsol by 0.06 eV), and by 0.1 at most, and had the right sign in 15 of the 15 of 0.2 eV or more. It missed 34 binding energies by 0.20 eV on average, or 0.05% (RPBE by 0.26 eV and PBEsol by 0.27 eV), and by 0.7 at most. In a change of those from one species or surface to another it missed by 0.29 eV, or 23% of the changes' mean size. That met our own marks. It had no case like this one, with such a species on this sort of substrate, so these values' errors may be larger. The scale of Ti is set in a metallic crystal, and carries over to other materials less well. On such scales r²SCAN's binding energies of gases were off from measurements by -0.1 to +0.1 eV for Sn, -1.2 to -0.3 eV for Ti, -1.1 to -0.3 eV for Cr, +0.3 to +0.4 eV for Fe and +0.2 to +0.9 eV for Co (at most 0.3%), and no other element was tested. A distance between such a line and another element's has that error too, and shifts between like compounds should be surer. On the molecules by which we chose the PAW files, r²SCAN's shifts differed on average from those of all-electron PySCF, whose whole core relaxes, by 0.05 eV for C (1%; 10 molecules; 0.03 eV in the final-state part alone), 0.09 eV for Ti (3%; 3 molecules; 0.10 eV in the final-state part alone) and 0.18 eV for Si (7%; 6 molecules; 0.11 eV in the final-state part alone). In tests on Al, Cu or Ru, a line moved by 0.02 eV on average and 0.07 at most with the holes twice as far apart, at the same coverage (6 holes, in PBEsol); by 0.01 eV on average and 0.02 at most with a finer k-mesh (6 holes, in PBEsol); by 0.04 eV on average and 0.14 at most with a cutoff of 600 eV and exact projectors (6 holes, in r²SCAN). At the top of a tall species the holes' distance moved one by 0.11 eV. No thicker slab of a metal was tested. No shift of a surface species from a free molecule was checked against measurements, and such a one also has the error of the face's vacuum level. The lines are for this coverage, and include the field of the species in the other cells. In three PBEsol tests outside metals, a quarter of the coverage moved a line by 0.14 to 0.37 eV, or 14 to 27% of the species' change to the vacuum level. A line also depends on its structure: bonds 0.02 Å shorter moved one molecule's Hf 4f by 0.22 eV.", "substrate": {"about": "Its own lines are of a hole in a supercell of 108 atoms of the bulk crystal, at the slab's calculated lattice. The scales' crystals have lattices of their own, so even a pure metal's line can differ a little from the one that sets its scale.", "binding_energy_eV": {"Ti 2p3/2": {"r²SCAN": 453.35, "RPBE": 453.39, "PBEsol": 453.36}, "Si 2p3/2": {"r²SCAN": 98.97, "RPBE": 99.08, "PBEsol": 99.16}}, "clean_face's_work_function_eV": {"r²SCAN": 3.76, "RPBE": 3.66, "PBEsol": 3.84}, "work_function_with_the_species_in_r²SCAN_eV": 3.61}, "lines": [{"line": "C 1s", "atom": "C1", "which_is": "C in CH2, bonded to 2 H, and to 2 Si and Ti of the surface", "atoms_like_it_with_itself": 1, "bond_lengths_ang": {"H": [1.11, 1.12], "surface Si": [1.94, 1.95], "surface Ti": [2.55]}, "height_over_the_clean_face's_outermost_heavy_atom_ang": 1.0, "binding_energy_eV": {"r²SCAN": 284.38, "RPBE": 284.37, "PBEsol": 284.47}, "shifts": [{"from": "free CH4's C bonded to 4 H", "eV": {"r²SCAN": -2.7, "RPBE": -2.81, "PBEsol": -2.52}, "initial-state_part_in_r²SCAN_eV": 1.54, "final-state_part_in_r²SCAN_eV": -4.24}], "in_r²SCAN": {"bader_charge_without_and_with_the_hole_e": [-1.36, -1.68], "species'_gain_of_bader_electrons_with_the_hole": 0.56, "correction_for_the_hole's_images_already_included_eV": 0.0}}, {"line": "Ti 2p3/2", "atom": "Ti2", "which_is": "surface Ti bonded to 8 Si, and to C of the species", "atoms_like_it_with_itself": 1, "bond_lengths_ang": {"Si": "2.52 to 2.99", "species C": [2.55]}, "height_over_the_clean_face's_outermost_heavy_atom_ang": -0.1, "binding_energy_eV": {"r²SCAN": 453.69, "RPBE": 453.71, "PBEsol": 453.69}, "shifts": [{"from": "the substrate's own line", "eV": {"r²SCAN": 0.34, "RPBE": 0.32, "PBEsol": 0.33}, "initial-state_part_in_r²SCAN_eV": 0.69, "final-state_part_in_r²SCAN_eV": -0.35}], "in_r²SCAN": {"bader_charge_without_and_with_the_hole_e": [1.21, 0.81], "correction_for_the_hole's_images_already_included_eV": 0.0}}, {"line": "Si 2p3/2", "atom": "Si3", "which_is": "surface Si bonded to 2 Si and 4 Ti, and to C of the species", "atoms_like_it_with_itself": 1, "bond_lengths_ang": {"Si": [2.43, 2.44], "Ti": [2.57, 2.67, 2.69, 2.99], "species C": [1.94]}, "height_over_the_clean_face's_outermost_heavy_atom_ang": -0.1, "binding_energy_eV": {"r²SCAN": 99.43, "RPBE": 99.5, "PBEsol": 99.59}, "shifts": [{"from": "the substrate's own line", "eV": {"r²SCAN": 0.45, "RPBE": 0.42, "PBEsol": 0.44}, "initial-state_part_in_r²SCAN_eV": 0.44, "final-state_part_in_r²SCAN_eV": 0.01}], "in_r²SCAN": {"bader_charge_without_and_with_the_hole_e": [0.1, -0.66], "correction_for_the_hole's_images_already_included_eV": 0.0}}, {"line": "Si 2p3/2", "atom": "Si4", "which_is": "surface Si bonded to 2 Si and 3 Ti, and to C of the species", "atoms_like_it_with_itself": 1, "bond_lengths_ang": {"Si": [2.49, 2.49], "Ti": [2.58, 2.58, 2.68], "species C": [1.95]}, "height_over_the_clean_face's_outermost_heavy_atom_ang": -0.1, "binding_energy_eV": {"r²SCAN": 99.43, "RPBE": 99.49, "PBEsol": 99.58}, "shifts": [{"from": "the substrate's own line", "eV": {"r²SCAN": 0.45, "RPBE": 0.41, "PBEsol": 0.43}, "initial-state_part_in_r²SCAN_eV": 0.45, "final-state_part_in_r²SCAN_eV": 0.0}], "in_r²SCAN": {"bader_charge_without_and_with_the_hole_e": [0.18, -0.57], "correction_for_the_hole's_images_already_included_eV": 0.0}}], "agreement_of_the_functionals": {"shifts_whose_sign_they_agree_on": 4, "shifts_whose_sign_they_disagree_on": 0, "their_mean_span": "0.10 eV, or 10% of the shifts' mean size"}, "clean_face's_top_atoms'_binding_energies_in_r²SCAN_eV": ["Si bonded to 2 Si and 4 Ti, 0.1 Å deep: 99.04", "Ti bonded to 8 Si, 0.1 Å deep: 453.74", "Ti bonded to 10 Si, 2.2 Å deep: 453.35", "Ti bonded to 10 Si, 2.1 Å deep: 453.68", "Si bonded to 2 Si and 5 Ti, 2.2 Å deep: 99.11"], "structure": {"about": "In Å, with z along the outward normal. The atoms with lines are numbered, and the rest of the species and the slab's nearest atoms follow.", "cell_ang": [[12.547, 0.0, 0.0], [-1.763, 12.492, 0.0], [0.0, 0.0, 19.0]], "atoms": ["C1 0.00 0.00 0.00", "Ti2 -1.68 1.56 -1.12", "Si3 1.25 0.97 -1.12", "Si4 -1.20 -1.08 -1.09", "H 0.49 -0.67 0.73", "H -0.52 0.69 0.71", "Si 1.37 -0.29 -3.20", "Si 3.68 0.75 -1.05", "Si -1.23 0.22 -3.21", "Si -3.57 -0.34 -0.98", "Si -2.20 2.84 -3.25", "Si -2.52 3.96 -1.12", "Ti 0.52 2.34 -3.16", "Ti -0.39 -2.34 -3.19", "Ti -2.78 -3.12 -1.12", "Ti 2.04 -1.60 -1.12", "Ti 2.73 3.20 -1.10", "Si -4.38 2.00 -1.05", "Si 0.02 3.81 -1.09", "Si -3.15 -1.77 -3.21", "Si 0.26 -3.65 -1.08", "Si 3.24 1.84 -3.22", "Ti -3.99 0.78 -3.25"]}, "run_times": ["the ground state of a slab in VASP, in PBEsol and then RPBE and then r²SCAN (99 atoms): 2,083 s on 16 vCPUs (Intel Xeon).", "a core hole of a slab in VASP, in PBEsol and then RPBE and then r²SCAN, 4 runs (99 atoms): 1,639 to 2,867 s each on 16 vCPUs (AMD EPYC, Intel Xeon)."]}